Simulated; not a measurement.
{"formula": "ZrFe6Ge6", "space_group": "P6/mmm", "property": "plasma frequency and Fermi velocity", "method": {"name": "r²SCAN", "program": "The DFT code and BoltzTraP2 26.3.1", "known_error": "In our tests on 28 metals, its plasma frequencies missed the measured ones by 13% in the median and were mostly too high, most of all in the magnets Fe and FeSn, at 1.7 and 2.6 times the measured."}, "notes": ["BoltzTraP2 interpolated the bands from 630 irreducible k-points. The sums over the Fermi surface are at 300 K, without spin–orbit coupling. The plasma frequency is Drude's, unscreened. All electrons are taken to have one mean free path λ, which isn't calculated. Correlations that make electrons heavier are left out.", "These are the figures of the magnetic order that is given, and can change much with that order.", "The remaining notes are on the crystal's structure and ground state.", "r²SCAN can give a metal moments that are too large, or that the real one lacks, and can choose the wrong order."], "caution": "Some of these results are doubtful; see the notes after them.", "values": {"plasma_frequency_eV": 1.12, "rms_fermi_velocity_1e5_m_per_s": 2.02, "resistivity_times_mean_free_path_1e-16_ohm_m2": 96.2, "lowest_plasma_frequency_eV": 0.98, "highest_plasma_frequency_eV": 1.35, "resistivity_times_mean_free_path_along_best_axis_1e-16_ohm_m2": 67.8, "resistivity_times_mean_free_path_along_worst_axis_1e-16_ohm_m2": 122}, "structure": {"cell": {"a": 5.071, "c": 8.114}, "sites": [["Zr", "1a", 0, 0, 0], ["Fe", "6i", 0.5, 0, 0.2504], ["Ge", "2c", "1/3", "2/3", 0], ["Ge", "2d", "1/3", "2/3", 0.5], ["Ge", "2e", 0, 0, 0.339]], "relaxed_in": "r²SCAN", "starting_structure": "a calculated one from the Materials Project"}, "ground_state": {"method": "r²SCAN", "program": "dft", "energy_above_hull_meV_per_atom": 0, "magnetic_order": "antiferromagnetic"}, "notes_on_the_results": {"notes": ["The plasma frequency is 0.98 eV in the ab plane and 1.35 along c, with a root mean square of 1.12.", "The resistivity times λ is 122 × 10⁻¹⁶ Ω m² in the ab plane and 67.8 along c, with a harmonic mean of 96.2.", "In this method it has few carriers, whose number rests on a slight overlap of the bands, so these figures are only rough."]}, "run_times": {"this_property": ["r²SCAN single point with band energies, 7 runs (13 atoms, 600 k-points, spin-polarised): from 43 s (bands at 48 k-points) to 2.6 min (bands at 630 k-points) on 16 vCPUs (AMD EPYC), summing to 11 min.", "BoltzTraP2, band interpolation and Boltzmann transport, 4 runs (13 atoms, 10 bands): from 4 s (48 irreducible k-points) to 11 s (630 irreducible k-points) on 4 vCPUs, summing to 24 s.", "Together these used 2.8 vCPU-hours."]}}